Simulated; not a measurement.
{"formula": "HfIr2Zn", "space_group": "Fm-3m", "property": "optical response and colour of a metal", "method": {"name": "r²SCAN", "program": "dft", "known_error": "In our tests on 21 metals, its reflectance near 633 nm missed the measured one by 4 percentage points in the median, but by 19 to 28 in copper, TiN and AuAl₂, and in an earlier test by 38 in VN."}, "notes": ["The spectrum is that of independent particles, without local fields or spin–orbit coupling. The free electrons' damping isn't calculated, but taken as 0.1 eV. The transitions between bands are smeared by 0.1 eV, and their lifetimes, which would smooth peaks and dips, are left out.", "A reflectance is a flat surface's at normal incidence, and the colour is that of its mirror reflection in daylight. They and ε are means over polarisations. The film is free-standing and has that mean ε, and the sunlight is AM1.5G. The sphere is far smaller than the wavelength, and a value for a range is a mean over photon energy. The dip is the lowest clear local minimum from 390 to 750 nm, and its place is only rough.", "The lowest plasmon is taken as the first energy at which ε₁ rises through zero with an ε₂ under 2, or under 5 if that zero is sharp. The strongest peak of energy loss can lie far higher. Over 8 eV ε₁ often grazes zero, so the plasmon can be many eV wide, and another zero could have counted. Its energy hasn't been tested against measurement."], "values": {"unscreened_plasma_energy_of_free_electrons_eV": 2.41, "lowest_plasmon_eV": 15.28, "interband_onset_eV": null, "reflectance_percent": {"450 nm": 36, "550 nm": 57, "633 nm": 64, "650 nm": 64}, "permittivity_at_633_nm": {"ε1": -7.8, "ε2": 27}, "dip_in_reflectance": {"wavelength_nm": 470, "reflectance_percent": 34}, "interband_ε2": {"0.5 eV": 48, "0.75 eV": 45, "1 eV": 42, "1.25 eV": 40, "1.5 eV": 39, "2 eV": 24, "3 eV": 15, "5 eV": 14}, "plasmonic_quality_−ε1/ε2_at_633_nm": 0.29, "colour_CIELAB": {"L*": 79, "a*": 4, "b*": 20, "C*": 21}, "sunlight_absorbed_by_an_opaque_piece_percent": 43, "daylight_through_a_10_nm_film_percent": 29, "absorption_of_a_small_sphere_in_water_um2_per_um3": {"400 to 700 nm": 14, "700 to 1350 nm": 3.2}, "mean_interband_ε2_from_800_to_2500_nm": 42}, "structure": {"cell": {"a": 6.269}, "sites": [["Hf", "4a", 0, 0, 0], ["Ir", "8c", 0.25, 0.25, 0.25], ["Zn", "4b", 0.5, 0.5, 0.5]], "relaxed_in": "r²SCAN", "starting_structure": "a calculated one from the Materials Project"}, "ground_state": {"method": "r²SCAN", "program": "dft", "energy_above_hull_meV_per_atom": 0, "magnetic_order": "none"}, "notes_on_the_results": {"notes": ["The mean ε₁ first rises through zero at 0.25 eV, but with an ε₂ of 64 that is too damped to count as a plasmon. The lowest zero that is sharp, or has little loss, is the plasmon at 15.28 eV.", "Up to 8 eV, the mean ε₂ of the transitions between bands has local peaks of 47 at 0.6 eV and 16 at 4.1 eV. It is already over 1 at 0.3 eV, the lowest energy that is looked at, so no onset is given. A clear window, in which it stays under 1 just above the plasmon, is looked for only where the plasmon lies under 5 eV.", "Between 0.5 and 5 eV, a small sphere of it in water absorbs with its most prominent peak at 2.43 eV, where its cross-section for each volume is 24 μm² per μm³ and ε is −0.56 + 9.7i. By 5 eV that cross-section has risen further, to 35. The sphere's plasmon needs ε₁ near −3.5 and a small ε₂."]}, "run_times": {"this_property": ["r²SCAN single point with independent-particle optics (4 atoms, 1,024 k-points, 35 empty bands, k·p interpolation between the k-points): 5.3 min on 4 vCPUs (AMD EPYC)."]}}